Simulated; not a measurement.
{"formula": "ZnInGaO4", "crystal": "ordered InGaZnO4", "space_group": "R3m", "property": "how much a point defect lowers the lattice thermal conductivity", "of": {"defect": "Y on Zn's site", "site": "3a (0, 0, -0.0004)", "charge": 1, "unpaired_electrons": 0, "guest's_distance_from_that_site_in_r²SCAN_Å": 0.01, "masses_amu": {"Y": 88.9, "Zn": 65.4}, "1e20_per_cm3_as_percent_of_the_atoms": 0.12}, "series": ["Defects on Zn's site in ordered InGaZnO4, at a charge of +1, as scatterers of heat", "Y on Zn's site in ordered InGaZnO4, at each charge, as a scatterer of heat", "Y on Zn's site in different crystals, at a charge of +1, as a scatterer of heat"], "method": {"programs": "VASP 6.6.1 for the forces, phono3py 4.13 for three-phonon scattering and the Boltzmann equation, FourPhonon 1.3 for four-phonon scattering, and our own scripts for the sum over the three lowest branches, isotope scattering (by Tamura's formula), relaxations, force constants and T-matrix", "steps": ["The defect's spin and starting structure were taken from a separate search of ours in VASP, among several structures. By that search's energies in r²SCAN, set against HSE06's band edges, this is its stable charge for Fermi levels from 0 to 3 eV above the valence-band top, in a gap of 3.03 eV.", "It was relaxed in r²SCAN in supercells of 63 and 175 sites, and from r²SCAN's structure in HSE06 and in PBEsol in 63, each at that method's own lattice constants, in a uniform background charge. Its distances and stretching constants are given for the large supercell in r²SCAN, and for the small one in the other two.", "In each of those, force constants were calculated for the guest and its first neighbours, and for any far-moved or spin-bearing atoms and their neighbours, by moves of ±0.02 Å, with symmetry used for equivalent atoms. In r²SCAN's small supercell that was done for the nearest 15 atoms, out to about the second neighbours, and every method takes the outer ones' part from there. HSE06 and PBEsol take the change from the small supercell to the large one from r²SCAN. Further out, to about 9 Å, the change in the force constants comes from the defect's strain and the pure crystal's third-order constants.", "Each phonon's rate of scattering is the T-matrix's, which holds to all orders for one defect in an endless crystal (after Mingo and others, 2010). It's averaged over the defect's orientations, multiplied by the concentration, and added to the phonon's other rates. A rate that is given for a frequency is a weighted mean over the phonons within about 12% of it, each scaled to it as the fourth power (or within about 20% and as the square, for the pure crystal's). So near a sharp resonance it can be far from the rate at that very frequency. Mass and bonds interfere, so their separate parts don't add up to the whole. A resonance here is a frequency at which one scattering channel's phase shift rises through an odd multiple of π/2, where that channel scatters as strongly as it can. It may be sharp or very broad, and is counted only if the shift goes on by at least 0.1π before it falls back. The shifts are found with the crystal's spectrum smoothed over about 0.2% of its highest frequency, so a resonance that needs a sharper feature of that spectrum, such as a flat band's edge, isn't counted. In 200 tests on coarser grids of frequencies and wavevectors, 96% gave the same result within 3%. In the others the lowest resonance moved by up to 60%, or was found on only one grid.", "The pure crystal was relaxed in each method, at 0 K and with no thermal expansion. HSE06's was relaxed in r²SCAN with the hybrid's change in the forces and stress added, as found in a supercell of 63 atoms.", "Its harmonic force constants come from moving each atom by ±0.02 Å, in r²SCAN in a supercell of 224 atoms. HSE06's and PBEsol's are those, plus the method's own difference from r²SCAN in 63 atoms. Each supercell has one k-point, away from Γ, and a cutoff of 420 eV. The dipoles' long-range part has VASP's Born charges in PBEsol, and the electronic permittivity in r²SCAN from our DFT code. It's multiplied by 1.07 in HSE06 and 0.89 in PBEsol, as fitted to their distant force constants.", "Its third- and fourth-order constants were fitted to the forces in small, randomly shaken supercells, in r²SCAN and in PBEsol. HSE06 has no fit of its own. It takes r²SCAN's, with the third order multiplied by 0.97, the ratio of the two methods' cubic forces in one shaken supercell.", "The conductivity is the lattice's alone, with three-phonon, four-phonon and natural isotope scattering, and is a mean over directions unless one is named. Relaxation times were summed over a mesh of 4,761 wavevectors, except in the three lowest branches, which our own script summed over 6,000 distinct ones that crowd towards Γ. There the three- and four-phonon rates are interpolated, with the three-phonon ones near Γ calculated on meshes two and four times as fine. For longer waves than were calculated, both are taken to fall as the square of the frequency. What the full solution of the Boltzmann equation adds to the relaxation times' result was taken from a mesh of 729 wavevectors, and the tunnelling between branches was added."], "known_error": "This method missed our pass mark against measurements at 300 K. For 11 impurities that give few free carriers, r²SCAN's added thermal resistivity is typically off by a factor of 1.6, either way, where the mark was 1.5. The worst three are off by 2.5 to 3, and the conductivity itself typically by 22%. Of 21 pairs of their samples that differ clearly, 15 are in the right order. A twelfth impurity gave no result. No oxide is in that check. It's much worse for dopants that give free carriers. For five in Si, 3C-SiC and GaN, the measured added resistivity is typically four times r²SCAN's, and can be far more, probably because the carriers' own scattering is left out. So these values aren't those of a crystal with that many free carriers. The change in the force constants is cut off beyond the nearest atoms, in every method alike. Against r²SCAN's own forces for a frozen sound wave, on ten dopants, that put the bonds' part of the scattering off by about 10% in the middle of the acoustic band, and by a typical factor of 1.5 (2.7 at worst) at the lowest frequencies tested, either way. Against published calculations of 12 defects, r²SCAN's added resistivity is within 40% for nine. For three shallow dopants it's about two to four times smaller than theirs, which we haven't explained."}, "results": {"r²SCAN": {"mean_conductivity_at_300_K_without_free_carriers_W_per_m_K": {"pure": 24.6, "1e17 per cm³": 24.6, "1e18 per cm³": 24.6, "1e19 per cm³": 23.9, "1e20 per cm³": 20.2, "1e21 per cm³": 11.8}, "defects_per_cm3_that_lower_it_by": {"a tenth": 4.3e+19, "half": 8.7e+20}, "with_1e20_defects_per_cm3": {"fall_at_300_K_percent": 18, "added_thermal_resistivity_at_300_K_m_K_per_kW": 9.0, "conductivity_at_300_K_with_part_of_the_scattering_W_per_m_K": {"the change of mass alone": 24.0, "the change of the bonds alone": 21.0}, "other_conductivities_W_per_m_K": {"across c, at 300 K": {"pure": 27.8, "with_defects": 22.6}, "along c, at 300 K": {"pure": 18.2, "with_defects": 15.4}, "at 200 K": {"pure": 43.5, "with_defects": 32.3}, "at 400 K": {"pure": 17.2, "with_defects": 14.8}, "at 600 K": {"pure": 10.6, "with_defects": 9.62}, "with boundaries that limit free paths to 20 nm, at 300 K": {"pure": 5.76, "with_defects": 5.19}, "with boundaries that limit free paths to 100 nm, at 300 K": {"pure": 10.4, "with_defects": 8.65}, "with boundaries that limit free paths to 1000 nm, at 300 K": {"pure": 17.0, "with_defects": 13.4}}, "below_which_half_of_the_heat_is_carried_by_relaxation_times_at_300_K": {"frequency_THz": {"pure": 1.7}, "free_path_nm": {"pure": 180}}, "mean_scattering_rates_of_phonons_at_300_K_per_ns": {"0.5 THz": {"by_the_defects": 0.061, "by_their_mass_alone": 0.0007, "by_their_bonds_alone": 0.059, "in_the_pure_crystal": 1.8}, "1 THz": {"by_the_defects": 1.1, "by_their_mass_alone": 0.013, "by_their_bonds_alone": 0.93, "in_the_pure_crystal": 8.0}, "1.5 THz": {"by_the_defects": 10, "by_their_mass_alone": 0.087, "by_their_bonds_alone": 8.0, "in_the_pure_crystal": 21}, "2 THz": {"by_the_defects": 20, "by_their_mass_alone": 0.4, "by_their_bonds_alone": 11, "in_the_pure_crystal": 37}, "3 THz": {"by_the_defects": 62, "by_their_mass_alone": 5.6, "by_their_bonds_alone": 55, "in_the_pure_crystal": 130}, "4 THz": {"by_the_defects": 23, "by_their_mass_alone": 14, "by_their_bonds_alone": 18, "in_the_pure_crystal": 170}}}, "lowest_resonance": {"frequency_THz": 5.4}, "the_guest's_neighbours": [{"to": "1 O", "distance_Å": 2.13, "stretching_constant_eV_per_Å2": 9.6}, {"to": "3 O", "distance_Å": 2.15, "stretching_constant_eV_per_Å2": 9.4}, {"to": "1 O", "distance_Å": 2.4, "stretching_constant_eV_per_Å2": 1.8}], "Zn's_neighbours_in_the_pure_crystal": [{"to": "1 O", "distance_Å": 1.97, "stretching_constant_eV_per_Å2": 5.5}, {"to": "3 O", "distance_Å": 2.0, "stretching_constant_eV_per_Å2": 4.9}, {"to": "1 O", "distance_Å": 2.52, "stretching_constant_eV_per_Å2": -0.7}], "principal_stiffnesses_against_moving_that_atom_alone_eV_per_Å2": {"Y": [18.2, 18.2, 21.9], "Zn in the pure crystal": [10.4, 10.4, 11.0]}}, "HSE06": {"mean_conductivity_at_300_K_without_free_carriers_W_per_m_K": {"pure": 25.5, "1e17 per cm³": 25.5, "1e18 per cm³": 25.4, "1e19 per cm³": 24.8, "1e20 per cm³": 21.4, "1e21 per cm³": 13.0}, "defects_per_cm3_that_lower_it_by": {"a tenth": 5.1e+19, "half": "over 1e21"}, "with_1e20_defects_per_cm3": {"fall_at_300_K_percent": 16, "added_thermal_resistivity_at_300_K_m_K_per_kW": 7.6, "conductivity_at_300_K_with_part_of_the_scattering_W_per_m_K": {"the change of mass alone": 24.8, "the change of the bonds alone": 22.2}, "other_conductivities_W_per_m_K": {"across c, at 300 K": {"pure": 28.7, "with_defects": 23.7}, "along c, at 300 K": {"pure": 19.1, "with_defects": 16.6}, "at 200 K": {"pure": 44.8, "with_defects": 34.4}, "at 400 K": {"pure": 17.8, "with_defects": 15.6}, "at 600 K": {"pure": 11.0, "with_defects": 10.1}, "with boundaries that limit free paths to 20 nm, at 300 K": {"pure": 5.88, "with_defects": 5.32}, "with boundaries that limit free paths to 100 nm, at 300 K": {"pure": 10.7, "with_defects": 8.97}, "with boundaries that limit free paths to 1000 nm, at 300 K": {"pure": 17.4, "with_defects": 14.1}}, "below_which_half_of_the_heat_is_carried_by_relaxation_times_at_300_K": {"frequency_THz": {"pure": 1.7}, "free_path_nm": {"pure": 180}}, "mean_scattering_rates_of_phonons_at_300_K_per_ns": {"0.5 THz": {"by_the_defects": 0.042, "by_their_mass_alone": 0.00066, "by_their_bonds_alone": 0.041, "in_the_pure_crystal": 1.7}, "1 THz": {"by_the_defects": 0.69, "by_their_mass_alone": 0.012, "by_their_bonds_alone": 0.62, "in_the_pure_crystal": 8.2}, "1.5 THz": {"by_the_defects": 6.4, "by_their_mass_alone": 0.076, "by_their_bonds_alone": 5.1, "in_the_pure_crystal": 20}, "2 THz": {"by_the_defects": 12, "by_their_mass_alone": 0.33, "by_their_bonds_alone": 7.2, "in_the_pure_crystal": 35}, "3 THz": {"by_the_defects": 55, "by_their_mass_alone": 4.2, "by_their_bonds_alone": 48, "in_the_pure_crystal": 120}, "4 THz": {"by_the_defects": 25, "by_their_mass_alone": 15, "by_their_bonds_alone": 19, "in_the_pure_crystal": 170}}}, "lowest_resonance": {"frequency_THz": 5.5}, "the_guest's_neighbours": [{"to": "3 O", "distance_Å": 2.13, "stretching_constant_eV_per_Å2": 9.7}, {"to": "1 O", "distance_Å": 2.12, "stretching_constant_eV_per_Å2": 10.2}, {"to": "1 O", "distance_Å": 2.4, "stretching_constant_eV_per_Å2": 1.5}], "Zn's_neighbours_in_the_pure_crystal": [{"to": "1 O", "distance_Å": 1.98, "stretching_constant_eV_per_Å2": 5.2}, {"to": "3 O", "distance_Å": 2.0, "stretching_constant_eV_per_Å2": 4.9}, {"to": "1 O", "distance_Å": 2.54, "stretching_constant_eV_per_Å2": -0.8}], "principal_stiffnesses_against_moving_that_atom_alone_eV_per_Å2": {"Y": [19.2, 19.2, 21.6], "Zn in the pure crystal": [10.7, 10.7, 10.9]}}, "PBEsol": {"mean_conductivity_at_300_K_without_free_carriers_W_per_m_K": {"pure": 23.3, "1e17 per cm³": 23.3, "1e18 per cm³": 23.3, "1e19 per cm³": 22.7, "1e20 per cm³": 19.5, "1e21 per cm³": 11.7}, "defects_per_cm3_that_lower_it_by": {"a tenth": 4.9e+19, "half": "over 1e21"}, "with_1e20_defects_per_cm3": {"fall_at_300_K_percent": 16, "added_thermal_resistivity_at_300_K_m_K_per_kW": 8.4, "conductivity_at_300_K_with_part_of_the_scattering_W_per_m_K": {"the change of mass alone": 22.7, "the change of the bonds alone": 20.2}, "other_conductivities_W_per_m_K": {"across c, at 300 K": {"pure": 26.2, "with_defects": 21.7}, "along c, at 300 K": {"pure": 17.5, "with_defects": 15.1}, "at 200 K": {"pure": 41.0, "with_defects": 31.3}, "at 400 K": {"pure": 16.3, "with_defects": 14.2}, "at 600 K": {"pure": 10.2, "with_defects": 9.32}, "with boundaries that limit free paths to 20 nm, at 300 K": {"pure": 5.48, "with_defects": 4.96}, "with boundaries that limit free paths to 100 nm, at 300 K": {"pure": 9.81, "with_defects": 8.28}, "with boundaries that limit free paths to 1000 nm, at 300 K": {"pure": 16.0, "with_defects": 13.0}}, "below_which_half_of_the_heat_is_carried_by_relaxation_times_at_300_K": {"frequency_THz": {"pure": 1.6}, "free_path_nm": {"pure": 190}}, "mean_scattering_rates_of_phonons_at_300_K_per_ns": {"0.5 THz": {"by_the_defects": 0.055, "by_their_mass_alone": 0.00077, "by_their_bonds_alone": 0.053, "in_the_pure_crystal": 1.9}, "1 THz": {"by_the_defects": 0.99, "by_their_mass_alone": 0.014, "by_their_bonds_alone": 0.87, "in_the_pure_crystal": 8.4}, "1.5 THz": {"by_the_defects": 8.9, "by_their_mass_alone": 0.095, "by_their_bonds_alone": 6.8, "in_the_pure_crystal": 22}, "2 THz": {"by_the_defects": 18, "by_their_mass_alone": 0.5, "by_their_bonds_alone": 9.9, "in_the_pure_crystal": 40}, "3 THz": {"by_the_defects": 62, "by_their_mass_alone": 8.0, "by_their_bonds_alone": 51, "in_the_pure_crystal": 120}, "4 THz": {"by_the_defects": 21, "by_their_mass_alone": 15, "by_their_bonds_alone": 18, "in_the_pure_crystal": 190}}}, "lowest_resonance": {"frequency_THz": 5.2}, "the_guest's_neighbours": [{"to": "2 O", "distance_Å": 2.12, "stretching_constant_eV_per_Å2": 9.6}, {"to": "2 O", "distance_Å": 2.14, "stretching_constant_eV_per_Å2": 9.3}, {"to": "1 O", "distance_Å": 2.39, "stretching_constant_eV_per_Å2": 1.8}], "Zn's_neighbours_in_the_pure_crystal": [{"to": "1 O", "distance_Å": 1.97, "stretching_constant_eV_per_Å2": 5.4}, {"to": "3 O", "distance_Å": 2.0, "stretching_constant_eV_per_Å2": 4.7}, {"to": "1 O", "distance_Å": 2.52, "stretching_constant_eV_per_Å2": -0.7}], "principal_stiffnesses_against_moving_that_atom_alone_eV_per_Å2": {"Y": [17.7, 17.7, 21.0], "Zn in the pure crystal": [10.0, 10.0, 10.5]}}}, "agreement": "At 300 K, 1e20 of these defects per cm³ lower the mean conductivity by 18% in r²SCAN, 16% in HSE06 and 16% in PBEsol. So the methods agree closely on the added resistivity, whose largest value is 1.19 times the smallest. Beside that of the Zn that it replaces, the guest's mean stiffness is 83% higher in r²SCAN, 86% higher in HSE06 and 85% higher in PBEsol. In every method the change of the bonds alone scatters more than that of mass. The lowest resonance is at 5.4 THz in r²SCAN, 5.5 THz in HSE06 and 5.2 THz in PBEsol.", "structure": {"host": {"cell_in_Å": {"r²SCAN": {"a": 3.317, "c": 25.809}, "HSE06": {"a": 3.313, "c": 25.837}, "PBEsol": {"a": 3.317, "c": 25.791}}, "sites_in_r²SCAN": [["Zn", "3a", 0.0, 0.0, -0.0004], ["In", "3a", 0.0, 0.0, 0.2153], ["Ga", "3a", 0.0, 0.0, 0.4313], ["O", "3a", 0.0, 0.0, 0.0973], ["O", "3a", 0.0, 0.0, 0.3548], ["O", "3a", 0.0, 0.0, 0.507], ["O", "3a", 0.0, 0.0, 0.9232]], "starting_structure": "a calculated one from the Materials Project"}, "the_guest's_place_in_r²SCAN_as_fractions_of_the_cell": [0.0, 0.0, 0.0], "nearby_atoms_in_r²SCAN_in_Å_from_the_guest_with_x_along_a_and_y_in_the_plane_of_a_and_b": [["Y", 0.0, 0.0, 0.0], ["O", 0.0, 0.0, -2.13], ["O", -1.79, -1.03, 0.59], ["O", 0.0, 2.06, 0.59], ["O", 1.79, -1.03, 0.59], ["O", 0.0, 0.0, 2.4], ["Ga", -1.7, -0.98, 2.58], ["Ga", 0.0, 1.97, 2.58], ["Ga", 1.7, -0.98, 2.58], ["Zn", 1.7, -2.95, -0.03], ["Zn", 1.7, 2.95, -0.03], ["Zn", -1.7, 2.95, -0.03], ["Zn", 3.41, 0.0, -0.03], ["Zn", -3.41, 0.0, -0.03], ["Zn", -1.7, -2.95, -0.03]]}, "notes": {"on all the methods": ["These values are for this defect alone, spread at random, with no clusters or precipitates. The higher concentrations may be far more than the crystal can dissolve.", "A charged defect comes with free carriers or with other defects that balance its charge, and their own scattering is left out, as is any heat that carriers conduct. For a shallow dopant, the free carriers can scatter more than the dopant does.", "The charge's pull on the ions is included only within the supercell. In 16 tests in r²SCAN, carrying it on to 11 Å by Coulomb's law typically raised the added resistivity by about 10% (from −4 to +21%), so it's probably a little low here, unless other charges screen that pull. The rates at the lowest frequencies typically rose by half, and at most nearly threefold, while some others fell. In 56 more tests it moved the lowest resonance by over 10% in about a tenth, and at most by a factor of two.", "In r²SCAN the defect has less symmetry in the small supercell than in the large one. So where HSE06 and PBEsol split neighbours or stiffnesses that are alike in r²SCAN, that's probably their small supercell's doing.", "Spin–orbit coupling is left out.", "In r²SCAN, the added resistivity at 1e20 per cm³ changes by under 0.1% without the finest mesh of wavevectors, by relaxation times, and by 2.1% if the second neighbours' own force constants come from the strain alone.", "The real material's atoms are disordered, which scatters phonons strongly. This ordered model conducts much better, so a defect lowers its conductivity by a larger share.", "The pure crystal's own force constants and scattering rates were calculated once beforehand, in 1,491 core-hours, which the runs below leave out.", "VASP prints its BRMIX warning once in a charged cell's first, rough run, since that starts from neutral atoms' density. That one is harmless."]}, "run_times": ["r²SCAN relaxation in VASP (63 atoms): 547 s on 16 vCPUs (AMD EPYC).", "r²SCAN force constants in VASP, 2 runs (63 atoms): 2,721 to 3,338 s each on 16 vCPUs (AMD EPYC, Intel Xeon).", "the change in the force constants, and the supercell's stability, 4 runs: 2 to 3 s each on 4 vCPUs (AMD EPYC, Intel Xeon).", "r²SCAN relaxation in VASP (175 atoms): 1,791 s on 32 vCPUs (AMD EPYC).", "r²SCAN force constants in VASP, 4 runs (175 atoms): 2,291 to 3,008 s each on 32 vCPUs (AMD EPYC, Intel Xeon).", "the T-matrix, and the Boltzmann equation in phono3py, 3 runs: 224 to 285 s each on 16 vCPUs (AMD EPYC).", "the scattering's phase shifts, for any resonances, 3 runs: 79 to 98 s each on 16 vCPUs (AMD EPYC).", "HSE06 relaxation in VASP (63 atoms): 1,090 s on 16 vCPUs (AMD EPYC).", "HSE06 force constants in VASP, 5 runs (63 atoms): 1,919 to 2,670 s each on 16 vCPUs (AMD EPYC, Intel Xeon).", "PBEsol relaxation in VASP (63 atoms): 173 s on 16 vCPUs (AMD EPYC).", "PBEsol force constants in VASP (63 atoms): 1,043 s on 16 vCPUs (Intel Xeon)."]}